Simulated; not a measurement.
{"formula": "Fe2Pd3", "space_group": "Cmcm", "property": "Bader charges", "method": {"name": "r²SCAN, with Bader's analysis of the density", "program": "our DFT code", "known_error": "In our tests on over 100 crystals, our DFT code's and VASP's mean charges of an element differed by 0.01 e in the median, and by about 0.3 e at most, in perchlorates, where our DFT code's match a calculation with all the electrons."}, "notes": ["Sites are numbered by element in the order of the structure's list, and are given only where an element's atoms differ by 0.05 e or more.", "A Bader charge is not an oxidation state: in a salt it's usually smaller, and in an alloy it also counts how the atoms share the space.", "Our own script averages the atoms' charges, and gives any maximum of the density on a bond between two like atoms of a non-metal or metalloid to those atoms.", "Electrons between the atoms, as in an electride, count as an atom's unless the density has a maximum there.", "The remaining notes are on the crystal's structure and ground state.", "r²SCAN puts the magnetic metals Cr, Fe and Co too low in energy beside many of their compounds, so one that has been made can seem unstable, most of all where that element is among its competing phases.", "r²SCAN can give a metal moments that are too large, or that the real one lacks, and can choose the wrong order."], "values": {"mean_charges_e": {"Fe": 0.73, "Pd": -0.49}, "charges_of_unlike_sites_e": {"Pd1": -0.62, "Pd2": -0.42}, "mean_basin_volumes_Å3": {"Fe": 10.9, "Pd": 16.4}}, "structure": {"cell": {"a": 14.095, "b": 4.524, "c": 4.443}, "sites": [["Fe", "8g", 0.1031, 0.2101, 0.25], ["Pd", "4c", 0, 0.7051, 0.25], ["Pd", "8g", 0.1937, 0.7061, 0.25]], "relaxed_in": "r²SCAN", "starting_structure": "a calculated one from the Alexandria database"}, "ground_state": {"method": "r²SCAN", "program": "our DFT code", "energy_above_hull_meV_per_atom": 32, "magnetic_order": "ferromagnetic"}, "repeats": [{"of": "Bader's analysis", "report": ["The program critic2 divided VASP's r²SCAN density of our DFT code's structure among the atoms by Bader's method.", "Bader charges, in e, as each element's mean: Fe +0.71 and Pd −0.48.", "Where an element's atoms differ, their charges by site are: Pd1 −0.60 and Pd2 −0.42."]}], "run_times": {"this_property": ["Our DFT code, r²SCAN single point with Bader charges (10 atoms, 648 k-points, spin-polarised): 58 s on 16 vCPUs (AMD EPYC)."]}}